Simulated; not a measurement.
{"formula": "C8H8CdN4S2", "space_group": "C2/c", "property": "refractive index and optical absorption", "method": {"name": "r²SCAN+rVV10 by independent particles, moved to HSE06's gap, without excitons, local fields, phonons or spin–orbit coupling", "program": "dft", "known_error": "In our tests on 54 crystals with direct gaps over 1.2 eV, it missed the refractive index measured below the gap by 3% on average, while Abbe numbers were about a quarter too high, and absorption near the edge was often only half the measured."}, "notes": ["Local fields would lower the index and the absorption most for light polarised perpendicular to its layers. In our tests on four layered semiconductors, that index less the one within the layers was 0.2 to 0.6 too high, so a large birefringence may be half the real one, and a small one many times too small or of the wrong sign.", "Coordinates of k are in the reciprocal axes of the conventional cell.", "The remaining notes are on the crystal's structure and ground state.", "The gap in r²SCAN+rVV10 is typically 20 to 30% too narrow, by our tests."], "values": {"refractive_index_at_long_wavelengths": 1.87, "electronic_permittivity": 3.48, "refractive_index_at_589_nm": 1.92, "refractive_index_at_589_nm_by_polarisation": {"at 28° from a": 1.65, "along b": 1.93, "at 43° from c": 2.15}, "birefringence_at_long_wavelengths": 0.446, "birefringence_at_589_nm": 0.5, "abbe_number": 22, "onset_of_direct_absorption_at_1_per_μm_eV": 4.51, "onset_above_band_gap_eV": 0.14, "onset_of_direct_absorption_at_10_per_μm_eV": 4.63, "direct_absorption_at_589_nm_per_μm": 0, "efficiency_of_an_ideal_solar_cell_0.5_μm_thick_by_direct_absorption_percent": 0.0}, "structure": {"cell": {"a": 10.548, "b": 12.759, "c": 8.339, "beta": 104.73}, "sites": [["Cd", "4e", 0, 0.2109, 0.25], ["C", "4e", 0, 0.5774, 0.25], ["C", "4e", 0, 0.7951, 0.25], ["C", "8f", 0.0597, 0.2597, 0.8937], ["C", "8f", 0.0596, 0.369, 0.8945], ["C", "8f", 0.2311, 0.3813, 0.4633], ["N", "8f", 0.1156, 0.204, 0.042], ["N", "8f", 0.1539, 0.3344, 0.3633], ["H", "4e", 0, 0.4926, 0.25], ["H", "4e", 0, 0.8801, 0.25], ["H", "8f", 0.1047, 0.4111, 1.0077], ["H", "8f", 0.1349, 0.1275, 0.0218], ["H", "8f", 0.1986, 0.2382, 0.1113], ["S", "8f", 0.1631, 0.0513, 0.3978]], "relaxed_in": "r²SCAN+rVV10", "starting_structure": "a measured one from the Crystallography Open Database"}, "ground_state": {"method": "r²SCAN+rVV10", "program": "dft", "energy_above_hull_meV_per_atom": 189, "magnetic_order": "none"}, "notes_on_the_results": {"notes": ["Every transition is moved up by 0.75 eV, which makes the least direct gap 4.37 eV, as in HSE06. That is also its band gap.", "The transition across r²SCAN+rVV10's least direct gap, at the zone-boundary point k = (0, 1, 0), is forbidden or nearly so: its Kane energy 2|p|²/m is under 0.01 eV. The first transition at that point whose mean Kane energy is 1 eV or more lies 0.50 eV higher.", "Some polarisation reaches 1 per μm at 4.49 eV, and at 4.66 eV all of them do, a spread of 0.18 eV. The first polarisation lies nearly perpendicular to the ab plane and the last at 7° from a, 89° apart.", "Up to 11 eV, the mean ε₂, smoothed, has peaks of 5.7 at 5.6 eV, 6.1 at 6.5 eV, 1.9 at 8.4 eV and 2.3 at 9.7 eV.", "The onsets share the error of HSE06's gap. In our tests on crystals other than halides to which it gave 4 to 6 eV, HSE06 missed 14 measured band gaps by 0.4 eV on average, nearly always too narrow, and 28 edges of absorption by as much, either way."]}, "run_times": {"this_property": ["HSE06 single point with band energies (46 atoms, 12 k-points, bands at 3 k-points): 35 s on 16 vCPUs (AMD EPYC).", "r²SCAN+rVV10 single point with independent-particle optics, 2 runs (46 atoms, 36 k-points): 23 s (1 k-point for the optics, 74 empty bands) and 7.6 min (123 empty bands) on 16 vCPUs (AMD EPYC).", "Together these used 2.3 vCPU-hours."]}}